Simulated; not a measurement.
{"formula": "BaNiRuO6", "space_group": "C2", "property": "orbital make-up of the electronic states", "method": {"name": "r²SCAN+U (U = 2.4 eV on Ni), with Löwdin's projections of the states", "program": "our DFT code", "known_error": "In our tests on eleven compounds of Cr to Ni, VASP's U, which acts on other orbitals than our DFT code's, gave the d states 1 to 9 points more of the valence edge, in one made the lowest empty state another band's, and moved the d states' centre up by up to 0.4 eV and the anion's p down by up to 0.6 in the five where those were compared, while another choice of orbitals often changes a share by 10 to 60% of itself."}, "notes": ["Our DFT code projects the states on free atoms' orbitals, made orthogonal by Löwdin's method, and our own script averages over energy, so counts and shares are approximate.", "A shell's centre is the mean energy of the middle 80% of its filled states, over all its element's atoms, and its marks are the means around their 10% and 90% points. Its count includes its share of the bonds, so a formally empty shell has one too.", "What a shell has below the lowest energy that is counted, as in the 2s bands of N, O and F, is left out, so its count can be short.", "Energies are from the valence-band top, and states are counted down to −12 eV, or −17 for Ba 5p. A shell may have gaps between its marks, so its centre is a mean and needn't be a level. Weight in a distant band can pull a mark far out, and the centre too.", "The U lowers the filled states of the shell that it acts on and raises the empty ones, so these figures depend on its size.", "The shares of the highest filled and the lowest empty state are means over any states that are degenerate with them. Those within 0.3 eV can differ, since a flatter band nearby can outweigh that state.", "The rest of the states lies in shells that aren't named, such as most elements' outer s, or in no orbital, as between the atoms. Most metals' empty p shells aren't projected on, so their neighbours' counts and shares take in part of that weight.", "The empty d shell of Ba is projected on for the shares, and not for the counts.", "The d shell of Ba is wide enough to take in part of the neighbours' states, so its weight in the filled states can be too high.", "These states are calculated without spin–orbit coupling, which would split Ba 5p.", "The remaining notes are on the crystal's structure and ground state.", "r²SCAN+U can choose the wrong magnetic order, or give one to a crystal that really has none."], "caution": "The crystal's structure or ground state is in some doubt; see the notes after the results.", "values": {"filled_shells": {"Ba 5p": {"electrons_per_atom": 5.9, "centre_eV": -10.88, "lower_mark_eV": -10.9, "upper_mark_eV": -9.8}, "Ni 3d": {"electrons_per_atom": 8.0, "centre_eV": -3.42, "lower_mark_eV": -5.8, "upper_mark_eV": -1.0}, "Ru 4d": {"electrons_per_atom": 5.3, "centre_eV": -5.31, "lower_mark_eV": -6.5, "upper_mark_eV": -1.5}, "O 2p": {"electrons_per_atom": 4.9, "centre_eV": -3.03, "lower_mark_eV": -6.1, "upper_mark_eV": -0.9}}, "shares_within_0.3_eV_of_the_valence_band_top_percent": {"O 2p": 63, "Ru 4d": 19, "Ni 3d": 13, "Ba 5d": 2, "the rest": 3}, "shares_within_0.3_eV_of_the_conduction_band_bottom_percent": {"O 2p": 52, "Ru 4d": 38, "Ni 3d": 4, "Ba 5d": 3, "the rest": 4}, "shares_of_the_highest_filled_state_percent": {"O 2p": 67, "Ni 3d": 18, "Ru 4d": 12, "Ba 5d": 1, "the rest": 3}, "shares_of_the_lowest_empty_state_percent": {"O 2p": 48, "Ru 4d": 42, "Ba 5d": 4, "Ni 3d": 2, "the rest": 4}}, "structure": {"cell": {"a": 5.057, "b": 9.005, "c": 5.593, "beta": 91.35}, "sites": [["Ba", "2a", 0, 0, 0], ["Ni", "2b", 0, 0.3343, 0.5], ["Ru", "2b", 0, 0.6676, 0.5], ["O", "4c", 0.099, 0.5127, 0.3059], ["O", "4c", 0.201, 0.8077, 0.3139], ["O", "4c", 0.2096, 0.207, 0.3013]], "relaxed_in": "r²SCAN+U (U = 2.4 eV on Ni)", "starting_structure": "a calculated one from the Alexandria database"}, "ground_state": {"method": "r²SCAN+U", "program": "our DFT code", "energy_above_hull_meV_per_atom": 85, "magnetic_order": "antiferromagnetic"}, "notes_on_the_results": {"notes": ["The highest energy at which Ba 5p holds most of the states is −10.68 eV, and the next band begins 4.00 eV above that.", "The remaining notes are on the crystal's structure and ground state.", "The electrons with a U may settle in several states, and this is the lowest that a search found in this cell.", "The crystal has moments on Ru, which has no U, and in our tests on such compounds the gap in r²SCAN+U was typically a third of HSE06's.", "The ground state leaves out spin–orbit coupling, which is strong on Ru, and can change or remove the moments, and with them the order and any gap."]}, "run_times": {"this_property": ["Our DFT code, r²SCAN+U single point with density of states, 2 runs (18 atoms, 112 k-points, 768-point k-mesh for the density of states, spin-polarised): 1.8 to 2.4 min each on 16 vCPUs (AMD EPYC).", "Of these, the runs added for the analysis of the shells (methods run: r²SCAN+U) used 29 vCPU-minutes.", "Of these, the runs added for the analysis of the band edges (methods run: r²SCAN+U) used 38 vCPU-minutes.", "A calculation may also rest on runs that weren't added for it."]}}